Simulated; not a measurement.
{"formula": "(NH4)4HgBr6", "space_group": "P4/mnc", "property": "orbital make-up of the electronic states", "method": {"name": "r²SCAN+rVV10, with Löwdin's projections of the states", "program": "our DFT code", "known_error": "In our tests on 61 crystals, our DFT code and VASP agreed within 0.05 eV on a centre and 1 point on a share nine times in ten, but another choice of orbitals often changes a share by 10 to 60% of itself, and typically moves a centre by 0.1 eV, or by 0.3 for an early metal's d and 0.7 for a metal's p."}, "notes": ["Our DFT code projects the states on free atoms' orbitals, made orthogonal by Löwdin's method, and our own script averages over energy, so counts and shares are approximate.", "A shell's centre is the mean energy of the middle 80% of its filled states, over all its element's atoms, and its marks are the means around their 10% and 90% points. Its count includes its share of the bonds, so a formally empty shell has one too.", "What a shell has below the lowest energy that is counted, as in the 2s bands of N, O and F, is left out, so its count can be short.", "Energies are from the valence-band top, and states are counted down to −12 eV, or −17 for Hg 5d. A shell may have gaps between its marks, so its centre is a mean and needn't be a level. Weight in a distant band can pull a mark far out, and the centre too.", "The shares of the highest filled and the lowest empty state are means over any states that are degenerate with them. Those within 0.3 eV can differ, since a flatter band nearby can outweigh that state.", "These states are calculated without spin–orbit coupling, which would split Br 4p and Hg 5d.", "The remaining notes are on the crystal's structure and ground state.", "In a crystal of molecules, the gap in r²SCAN+rVV10 was typically 35 to 45% narrower than by G₀W₀ in our tests."], "caution": "Some of these results are doubtful; see the notes after them.", "structure": {"cell": {"a": 9.006, "c": 8.802}, "sites": [["N", "8g", 0.1443, 0.6443, 0.25], ["H", "16i", 0.0549, 0.6427, 0.1762], ["H", "16i", 0.142, 0.741, 0.3111], ["Hg", "2a", 0, 0, 0], ["Br", "4e", 0, 0, 0.2883], ["Br", "8h", 0.1351, 0.3246, 0]], "relaxed_in": "r²SCAN+rVV10", "starting_structure": "a calculated one from the Materials Project"}, "values": {"filled_shells": {"N 2p": {"electrons_per_atom": 4.2, "centre_eV": -7.92, "lower_mark_eV": -8.1, "upper_mark_eV": -7.2}, "H 1s": {"electrons_per_atom": 0.5, "centre_eV": -7.92, "lower_mark_eV": -8.1, "upper_mark_eV": -6.4}, "Hg 5d": {"electrons_per_atom": 9.9, "centre_eV": -5.53, "lower_mark_eV": -6.1, "upper_mark_eV": -4.7}, "Br 4p": {"electrons_per_atom": 5.6, "centre_eV": -1.04, "lower_mark_eV": -2.4, "upper_mark_eV": -0.3}}, "shares_within_0.3_eV_of_the_valence_band_top_percent": {"Br 4p": 92, "Hg 5d": 6, "the rest": 1}, "shares_within_0.3_eV_of_the_conduction_band_bottom_percent": {"Br 4p": 38, "H 1s": 2, "Hg 5d": 2, "the rest": 59}, "shares_of_the_highest_filled_state_percent": {"Br 4p": 91, "Hg 5d": 7, "the rest": 2}, "shares_of_the_lowest_empty_state_percent": {"Br 4p": 34, "H 1s": 3, "Hg 5d": 2, "the rest": 60}}, "ground_state": {"method": "r²SCAN+rVV10", "program": "our DFT code", "energy_above_hull_meV_per_atom": 3, "magnetic_order": "none"}, "notes_on_the_results": {"notes": ["The rest of the states lies in shells that aren't named, such as most elements' outer s, or in no orbital, as between the atoms. At the conduction-band bottom it is so large that the named shells are a poor description. Most metals' empty p shells aren't projected on, so their neighbours' counts and shares take in part of that weight."]}, "run_times": {"this_property": ["Our DFT code, r²SCAN+rVV10 single point with density of states (54 atoms, 3×3×3 k-mesh, 252-point k-mesh for the density of states): 38 s on 16 vCPUs (AMD EPYC)."]}}